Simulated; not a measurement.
{"property": "adsorption energy", "adsorbate": "thiophene", "adsorbate_name": "thiophene", "adsorbate_formula": "C4H4S", "surface": "bare monoclinic WO₃(001)", "series": ["Adsorption of aromatic rings on bare monoclinic WO₃(001), changing the ring", "Adsorption of thiophene on bare oxides, changing the oxide"], "definition": "The energy of the slab with one adsorbate, less those of the relaxed clean slab and the free adsorbate, so that a negative one means binding. It has no zero-point, thermal or spin–orbit term.", "method": "Plane-wave PAW DFT, with a dipole correction and Gaussian smearing of 0.01 eV, extrapolated to none. r²SCAN+rVV10 relaxed the slabs at a cutoff of 570 eV with a shifted 2×2 mesh. rev-vdW-DF2, RPBE-D3, HSE06-D3 and ωB97M-V are self-consistent single points on those structures, at 510 eV (570 for ωB97M-V). D3 is the dftd3 library's, with zero damping for RPBE and Becke–Johnson damping for HSE06. The free adsorbate is in a box, at Γ, relaxed from a conformer that the learned potential OrbMol chose. The DFT code's cutoffs are the middle of a smooth edge, and its single points have its search for lower electronic states. The slab's runs have no spin, and that with the adsorbate was tested for a magnetic state.", "slab": "The slab was cut from the bulk crystal, with 4 layers of octahedra, of which the lowest 2 are held. Half of the outer W keep their upright O. Its back is bare and relaxed. Its cell has 96 O and 32 W, and one adsorbate on one side, which is 0.92 per nm².", "search": "The learned potential PET-MAD with D3 and another learned potential proposed poses from 240 starts and 64 further moves. DFT took a few steps in 10 trials, and went on to relax 4. The search was for the whole molecule, and didn't look for its reactions, whose products may lie much lower. Starts were put in contact, so a barrier may lie between the gas and a structure here.", "known_errors": "Against 25 measured energies of small molecules on bare MgO, TiO₂ and ZnO, r²SCAN+rVV10 passed our check. It missed them by 0.12 eV on average (20% of their mean), always binding too strongly, and changes between like cases by 0.08 eV (23%). The other methods' errors in the energies were 9% in rev-vdW-DF2, 17% in RPBE-D3, 24% in HSE06-D3 and 19% in ωB97M-V. None of those adsorbates had S, so this case counts as unchecked. In 76 adsorptions of molecules on silicon and, less often, its oxide and nitride, mostly weak ones, the mean differences from our values corrected to CCSD(T) were 8% (0.05 eV) for r²SCAN+rVV10, 10% for rev-vdW-DF2, 12% for ωB97M-V, 15% for RPBE-D3 and 17% for HSE06-D3. In 70 random cases, two searches that were at least as thorough as this one differed by over 0.05 eV in five (by up to 1.2 eV, or about 50%), and in a sixth only one of them found a minimum with the molecule whole. So a lower structure is missed in a few per cent or more. In 25 cases, 1.3 to 2 times the area moved the energy by 0.02 eV on average (1%), and 0.19 at most. In 27 cases on nine crystalline faces, a slab half as thick again moved it by 0.01 eV on average (1%) and 0.08 at most, but on rutile TiO₂(110) the thickness moved it by up to 0.3 eV (12%).", "notes": ["The crystal's relaxed lattice is up to 2.5% from the measured one (Acta Cryst. B 25, 1420), and the slab's W planes lie 3 to 4% further apart than in that relaxed crystal."], "adsorption_energy_eV": {"r²SCAN+rVV10": -0.81, "rev-vdW-DF2": -0.65, "RPBE-D3": -0.65, "HSE06-D3": -0.88, "ωB97M-V": -0.81}, "agreement": "The 5 functionals agree on the sign. They span 0.23 eV, or 28% of r²SCAN+rVV10's value.", "log10_of_the_desorption_rate_per_s": {"about": "Only an estimate, which takes the binding energy for the barrier. Its prefactor of 1e16 per second is assumed, and could be off by two or three powers of ten. Each 0.1 eV of error in the energy is about another, and r²SCAN+rVV10 mostly binds too strongly, so the true rate is probably higher, and may lie outside the range. A reaction may come first.", "150 °C": {"r²SCAN+rVV10": 6, "range_over_the_functionals": [6, 8]}, "300 °C": {"r²SCAN+rVV10": 9, "range_over_the_functionals": [8, 10]}}, "in_r²SCAN+rVV10": {"geometry": {"about": "A bond here is a distance within 0.4 Å of the sum of two covalent radii, or 0.3 Å with H.", "binding": "Its S is bonded to 1 W of the surface.", "bonds_to_the_surface": {"adsorbate S (which had bonds to 2 C) to surface W (which had bonds to 5 O)": {"ang": [3.02], "bond_index_ICOBI": [0.17]}}, "height_of_its_lowest_S_over_the_outermost_O_ang": 0.61, "its_most_changed_bonds_free_and_adsorbed_ang": {"S–C": [[1.709, 1.723], [1.709, 1.72]]}, "angles_free_and_adsorbed_deg": {"at its bonded S": [[92.3], [92.4]]}, "largest_move_in_the_slab_but_for_H_ang": {"O": 0.09}, "shortest_distance_to_its_periodic_images_ang": 5.89}, "parts_of_the_energy_eV": {"straining_the_slab": 0.1, "straining_the_adsorbate": 0.01, "between_its_periodic_images_without_the_slab": 0.0, "joining_the_two_in_those_shapes": -0.92}, "rVV10's_term_within_the_whole_eV": -0.39, "bader_charges_e": {"net_on_the_adsorbate's_atoms": 0.12, "at_its_closest_bonds_before_and_after": {"adsorbate S (which had bonds to 2 C)": [0.26, 0.19], "surface W (which had bonds to 5 O)": [3.13, 3.11]}}, "dipole_of_the_free_adsorbate_debye": 0.51, "shift_of_the_vacuum_level_on_adsorption_eV": -0.52, "other_relaxed_structures": [{"binding": "Its C is near enough to the surface's W for a long or partial bond.", "closest_bonds": ["adsorbate C (which had bonds to 1 C, 1 H and 1 S) to surface W (which had bonds to 5 O), 3.07 Å"], "energy_from_the_same_zero_eV": -0.77}], "structure": {"about": "In Å, from the slab's nearest atom, with z along the outward normal.", "cell_ang": [[10.416, 0.0, 0.0], [-0.042, 10.416, 0.0], [0.0, 0.0, 37.0]], "adsorbate": ["C -1.38 -3.91 1.91", "C -2.80 -4.02 1.93", "C -3.42 -3.02 1.24", "S -2.28 -1.92 0.59", "C -0.95 -2.82 1.21", "H -0.71 -4.61 2.39", "H -3.34 -4.82 2.42", "H -4.48 -2.85 1.09", "H 0.06 -2.49 1.03"], "nearest_atoms_of_the_slab": ["O 0.00 0.00 0.00", "O -5.25 -5.20 -0.02", "O -4.92 -0.38 -0.04", "O 0.34 -5.58 -0.03", "W -2.26 -2.62 -2.35", "O -3.76 -3.69 -1.76", "O -3.48 -1.15 -2.24", "O -0.85 -1.42 -2.22", "O -1.16 -4.03 -1.78", "O 1.51 -3.72 -1.67", "O 1.74 -1.15 -1.78", "W -4.94 -5.13 -1.68", "W 0.27 0.09 -1.67", "W 0.36 -5.21 -1.67"]}}, "orbital_levels_from_the_vacuum_eV": {"about": "A thin slab's edges differ from a thick crystal's, and may be those of either face. An empty level within 1.2 eV of the vacuum is left out.", "r²SCAN+rVV10": {"clean_slab_over_the_whole_zone": {"highest_filled": -8.24, "lowest_empty": -6.9}, "free_adsorbate": {"highest_filled": -6.04}, "clean_slab_on_the_mesh": {"highest_filled": -8.37, "lowest_empty": -6.31}, "with_the_adsorbate_on_the_mesh": {"highest_filled": -6.42, "lowest_empty": -5.79, "shares_of_those_on_the_adsorbate": [0.96, 0.0]}}, "HSE06": {"clean_slab_over_the_whole_zone": {"highest_filled": -8.99, "lowest_empty": -6.78}, "free_adsorbate": {"highest_filled": -6.53}, "clean_slab_on_the_mesh": {"highest_filled": -9.12, "lowest_empty": -6.17}, "with_the_adsorbate_on_the_mesh": {"highest_filled": -6.87, "lowest_empty": -5.66, "shares_of_those_on_the_adsorbate": [0.97, 0.0]}}}, "runs_below": "They are those on the slab with its adsorbate, and any that ran out of memory. The references' had like inputs, and are left out with their warnings. The first steps were stopped after six on purpose, which the DFT code can call a failure.", "run_times": ["relaxations with a learned potential, and not DFT (137 atoms): 41 s on one shared H100.", "search for poses with the learned potential PET-MAD-S 1.6.0 and D3 (137 atoms): 1,914 s on 16 vCPUs (AMD EPYC).", "r²SCAN+rVV10 first steps from several poses in the DFT code, 3 runs (137 atoms): 765 to 1,126 s each on 8 vCPUs (AMD EPYC, Intel Xeon).", "r²SCAN+rVV10 relaxation, 4 runs (137 atoms): 351 to 935 s each on 8 vCPUs (AMD EPYC, Intel Xeon).", "r²SCAN+rVV10 single point, 3 runs (137 atoms): 1,164 to 2,288 s each on 16 vCPUs (AMD EPYC, Intel Xeon).", "rev-vdW-DF2 and RPBE single points (137 atoms): 146 s on 8 vCPUs (AMD EPYC).", "HSE06 single point (137 atoms): 3,690 s on 16 vCPUs (Intel Xeon).", "run in the DFT code that needed more memory: 8,205 s on 16 vCPUs (Intel Xeon).", "ωB97M-V single point (137 atoms): 3,286 s on 32 vCPUs (AMD EPYC)."]}